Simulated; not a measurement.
{"material": "amorphous Be₀.₆Ta₀.₄O₁.₆ on GaN", "family": "amorphous insulators on GaN and silicon carbide", "design": {"channel": "GaN", "host": "Be", "guest": "Ta", "share": 0.4, "nitrogen": 0}, "what": "one periodic stack of amorphous Be₀.₆Ta₀.₄O₁.₆ and GaN(0001), with two interfaces", "formula": "Be27Ga120Ta18H18N120O81", "method": "Quenched from the melt with the learned potential PET-MAD, and partly relaxed in r²SCAN with the channel's inner planes held. The barriers use this stack's line-up, HSE06 edges for the channel, and dielectric-dependent PBE0 edges for the vibrating glass. The channel is two mirrored halves, whose backs are capped with hydrogen and face each other across a gap.", "check_against_measurements": {"summary": "Barriers for holes were compared with 18 photoemission values from three groups, mostly of simple oxides on GaN. A change of insulator within one group's values was 0.63 eV off, against 1.03 eV for predicting no change, but among the metal oxides alone it was hardly better than predicting no change. Barriers for electrons failed the same check (1.6 eV off, no better than no change), and oxynitrides, the interface's own dipole and the other properties are unchecked.", "properties": {"barrier for holes": {"bar": "missed, with an error in a change of 0.63 eV, where 0.5 was allowed and predicting no change gives 1.03", "least_change_taken_as_resolved": "0.65 eV"}}, "failed": {"barrier for electrons": "an error in a change of 1.63 eV, against a bar of 0.50 and 1.60 for predicting no change"}}, "known_limit": "Against 12 measured cases on GaN and SiC, ten of this method's conduction edges were within about 0.8 eV, as often high as low. MgO's was about 3 eV too low, and that of an oxide of Al and Ti 1.5 eV too high. So a change in the barrier for electrons between insulators was no better than predicting none.", "caveats": ["By our own rule, a cell is partly crystallised if its cations' strongest Bragg peak is over half a perfect crystal's. Glassy ones have 0.15 to 0.4 of it, and some lie between.", "The hybrid's gaps of these glasses can miss those of real films by about 2 eV either way. Silica's is 9.9 eV against a measured 8.9 (Afanas'ev and Stesmans, 2000), and MgO's barriers on GaN are 2.3 eV for holes and 0.1 for electrons, against a measured 1.2 and 2.8 (Supardan and colleagues, 2019)."], "quench_ps": 14.1, "partly_crystallised": false, "strongest_bragg_peak_of_the_cations": 0.177, "barriers_ev": {"electrons": 1.888, "holes": 1.179}, "r2scan_gap_at_one_k_point_ev": 2.427, "largest_force_left_ev_angstrom": 0.136, "structure_from_learned_potential": {"lattice_angstrom": [[9.567, 5.524, 0.0], [-9.567, 5.524, 0.0], [0.0, 0.0, 45.107]], "sites_fractional": [["Ga", 0.9951, 0.4955, 0.6195], ["Ga", 0.1658, 0.8385, 0.6215], ["Ga", 0.9997, 0.9994, 0.6235], ["Ga", 0.1662, 0.3373, 0.6222], ["Ga", 0.3364, 0.6715, 0.621], ["Ga", 0.3369, 0.1653, 0.6179], ["Ga", 0.4947, 0.492, 0.6183], ["Ga", 0.6667, 0.8357, 0.6221], ["Ga", 0.4953, 0.9992, 0.6231], ["Ga", 0.6681, 0.3411, 0.621], ["Ga", 0.8314, 0.6652, 0.6233], ["Ga", 0.8368, 0.1682, 0.6251], ["N", 0.1654, 0.6679, 0.6097], ["N", 0.3321, 0.9957, 0.6054], ["N", 0.1665, 0.168, 0.6093], ["N", 0.3319, 0.5034, 0.6068], ["N", 0.5013, 0.8367, 0.6074], ["N", 0.5005, 0.3325, 0.6042], ["N", 0.6635, 0.6651, 0.609], ["N", 0.8357, 0.0023, 0.6083], ["N", 0.6673, 0.1685, 0.6108], ["N", 0.8336, 0.5048, 0.6062], ["N", 0.996, 0.8324, 0.6083], ["N", 0.9992, 0.3296, 0.6069], ["Ga", 0.1667, 0.6673, 0.5649], ["Ga", 0.3337, 0.999, 0.5634], ["Ga", 0.1659, 0.1667, 0.565], ["Ga", 0.3326, 0.5003, 0.5639], ["Ga", 0.5006, 0.8343, 0.5645], ["Ga", 0.5005, 0.3332, 0.5626], ["Ga", 0.667, 0.6671, 0.5649], ["Ga", 0.8341, 0.0011, 0.5652], ["Ga", 0.6671, 0.1667, 0.5658], ["Ga", 0.8328, 0.5009, 0.5638], ["Ga", 0.9991, 0.8333, 0.5649], ["Ga", 0.9994, 0.3316, 0.5643], ["N", 0.0, 0.5, 0.5503], ["N", 0.1667, 0.8333, 0.5503], ["N", 0.0, 0.0, 0.5503], ["N", 0.1667, 0.3333, 0.5503], ["N", 0.3333, 0.6667, 0.5503], ["N", 0.3333, 0.1667, 0.5503], ["N", 0.5, 0.5, 0.5503], ["N", 0.6667, 0.8333, 0.5503], ["N", 0.5, 0.0, 0.5503], ["N", 0.6667, 0.3333, 0.5503], ["N", 0.8333, 0.6667, 0.5503], ["N", 0.8333, 0.1667, 0.5503], ["Ga", 0.0, 0.5, 0.5069], ["Ga", 0.1667, 0.8333, 0.5069], ["Ga", 0.0, 0.0, 0.5069], ["Ga", 0.1667, 0.3333, 0.5069], ["Ga", 0.3333, 0.6667, 0.5069], ["Ga", 0.3333, 0.1667, 0.5069], ["Ga", 0.5, 0.5, 0.5069], ["Ga", 0.6667, 0.8333, 0.5069], ["Ga", 0.5, 0.0, 0.5069], ["Ga", 0.6667, 0.3333, 0.5069], ["Ga", 0.8333, 0.6667, 0.5069], ["Ga", 0.8333, 0.1667, 0.5069], ["N", 0.1667, 0.6667, 0.4927], ["N", 0.3333, 1.0, 0.4927], ["N", 0.1667, 0.1667, 0.4927], ["N", 0.3333, 0.5, 0.4927], ["N", 0.5, 0.8333, 0.4927], ["N", 0.5, 0.3333, 0.4927], ["N", 0.6667, 0.6667, 0.4927], ["N", 0.8333, 1.0, 0.4927], ["N", 0.6667, 0.1667, 0.4927], ["N", 0.8333, 0.5, 0.4927], ["N", 0.0, 0.8333, 0.4927], ["N", 1.0, 0.3333, 0.4927], ["Ga", 0.1667, 0.6667, 0.4493], ["Ga", 0.3333, 1.0, 0.4493], ["Ga", 0.1667, 0.1667, 0.4493], ["Ga", 0.3333, 0.5, 0.4493], ["Ga", 0.5, 0.8333, 0.4493], ["Ga", 0.5, 0.3333, 0.4493], ["Ga", 0.6667, 0.6667, 0.4493], ["Ga", 0.8333, 1.0, 0.4493], ["Ga", 0.6667, 0.1667, 0.4493], ["Ga", 0.8333, 0.5, 0.4493], ["Ga", 0.0, 0.8333, 0.4493], ["Ga", 1.0, 0.3333, 0.4493], ["N", 0.0, 0.5, 0.4351], ["N", 0.1667, 0.8333, 0.4351], ["N", 0.0, 0.0, 0.4351], ["N", 0.1667, 0.3333, 0.4351], ["N", 0.3333, 0.6667, 0.4351], ["N", 0.3333, 0.1667, 0.4351], ["N", 0.5, 0.5, 0.4351], ["N", 0.6667, 0.8333, 0.4351], ["N", 0.5, 0.0, 0.4351], ["N", 0.6667, 0.3333, 0.4351], ["N", 0.8333, 0.6667, 0.4351], ["N", 0.8333, 0.1667, 0.4351], ["Ga", 0.0, 0.5, 0.3917], ["Ga", 0.1667, 0.8333, 0.3917], ["Ga", 0.0, 0.0, 0.3917], ["Ga", 0.1667, 0.3333, 0.3917], ["Ga", 0.3333, 0.6667, 0.3917], ["Ga", 0.3333, 0.1667, 0.3917], ["Ga", 0.5, 0.5, 0.3917], ["Ga", 0.6667, 0.8333, 0.3917], ["Ga", 0.5, 0.0, 0.3917], ["Ga", 0.6667, 0.3333, 0.3917], ["Ga", 0.8333, 0.6667, 0.3917], ["Ga", 0.8333, 0.1667, 0.3917], ["N", 0.1667, 0.6667, 0.3775], ["N", 0.3333, 1.0, 0.3775], ["N", 0.1667, 0.1667, 0.3775], ["N", 0.3333, 0.5, 0.3775], ["N", 0.5, 0.8333, 0.3775], ["N", 0.5, 0.3333, 0.3775], ["N", 0.6667, 0.6667, 0.3775], ["N", 0.8333, 1.0, 0.3775], ["N", 0.6667, 0.1667, 0.3775], ["N", 0.8333, 0.5, 0.3775], ["N", 0.0, 0.8333, 0.3775], ["N", 1.0, 0.3333, 0.3775], ["H", 0.3333, 1.0, 0.3549], ["H", 0.1667, 0.1667, 0.3549], ["H", 0.3333, 0.5, 0.3549], ["H", 0.5, 0.8333, 0.3549], ["H", 0.6667, 0.6667, 0.3549], ["H", 0.6667, 0.1667, 0.3549], ["H", 0.8333, 0.5, 0.3549], ["H", 0.0, 0.8333, 0.3549], ["H", 1.0, 0.3333, 0.3549], ["Ga", 0.995, 0.4947, 0.0003], ["Ga", 0.1655, 0.8295, 0.0027], ["Ga", 0.0004, 0.9999, 0.0006], ["Ga", 0.1713, 0.3417, 0.0009], ["Ga", 0.3393, 0.6677, 0.9986], ["Ga", 0.3284, 0.1628, 0.999], ["Ga", 0.4969, 0.4975, 0.0005], ["Ga", 0.6703, 0.8349, 0.0005], ["Ga", 0.4998, 0.9996, 0.9973], ["Ga", 0.6632, 0.337, 0.0006], ["Ga", 0.8355, 0.6687, 0.0024], ["Ga", 0.8363, 0.1661, 0.0014], ["N", 0.1671, 0.6608, 0.013], ["N", 0.3351, 0.9993, 0.0139], ["N", 0.1659, 0.1702, 0.0135], ["N", 0.3364, 0.5042, 0.0154], ["N", 0.5035, 0.8367, 0.0136], ["N", 0.4935, 0.3284, 0.0144], ["N", 0.6649, 0.6653, 0.014], ["N", 0.8349, 0.9998, 0.0154], ["N", 0.6666, 0.1682, 0.0122], ["N", 0.8329, 0.501, 0.0151], ["N", 0.0014, 0.8345, 0.016], ["N", 0.0003, 0.3326, 0.0151], ["Ga", 0.1671, 0.6651, 0.0571], ["Ga", 0.3347, 0.0007, 0.0573], ["Ga", 0.1669, 0.1674, 0.0572], ["Ga", 0.3339, 0.501, 0.0579], ["Ga", 0.5003, 0.834, 0.0569], ["Ga", 0.4987, 0.3325, 0.0575], ["Ga", 0.6659, 0.6665, 0.0576], ["Ga", 0.8337, 0.9998, 0.0581], ["Ga", 0.6661, 0.1663, 0.0567], ["Ga", 0.8335, 0.5, 0.058], ["Ga", 0.0002, 0.8338, 0.0585], ["Ga", 0.0003, 0.3333, 0.0579], ["N", 0.0, 0.5, 0.0718], ["N", 0.1667, 0.8333, 0.0718], ["N", 0.0, 0.0, 0.0718], ["N", 0.1667, 0.3333, 0.0718], ["N", 0.3333, 0.6667, 0.0718], ["N", 0.3333, 0.1667, 0.0718], ["N", 0.5, 0.5, 0.0718], ["N", 0.6667, 0.8333, 0.0718], ["N", 0.5, 0.0, 0.0718], ["N", 0.6667, 0.3333, 0.0718], ["N", 0.8333, 0.6667, 0.0718], ["N", 0.8333, 0.1667, 0.0718], ["Ga", 0.0, 0.5, 0.1152], ["Ga", 0.1667, 0.8333, 0.1152], ["Ga", 0.0, 0.0, 0.1152], ["Ga", 0.1667, 0.3333, 0.1152], ["Ga", 0.3333, 0.6667, 0.1152], ["Ga", 0.3333, 0.1667, 0.1152], ["Ga", 0.5, 0.5, 0.1152], ["Ga", 0.6667, 0.8333, 0.1152], ["Ga", 0.5, 0.0, 0.1152], ["Ga", 0.6667, 0.3333, 0.1152], ["Ga", 0.8333, 0.6667, 0.1152], ["Ga", 0.8333, 0.1667, 0.1152], ["N", 0.1667, 0.6667, 0.1293], ["N", 0.3333, 1.0, 0.1293], ["N", 0.1667, 0.1667, 0.1293], ["N", 0.3333, 0.5, 0.1293], ["N", 0.5, 0.8333, 0.1293], ["N", 0.5, 0.3333, 0.1293], ["N", 0.6667, 0.6667, 0.1293], ["N", 0.8333, 1.0, 0.1293], ["N", 0.6667, 0.1667, 0.1293], ["N", 0.8333, 0.5, 0.1293], ["N", 0.0, 0.8333, 0.1293], ["N", 1.0, 0.3333, 0.1293], ["Ga", 0.1667, 0.6667, 0.1727], ["Ga", 0.3333, 1.0, 0.1727], ["Ga", 0.1667, 0.1667, 0.1727], ["Ga", 0.3333, 0.5, 0.1727], ["Ga", 0.5, 0.8333, 0.1727], ["Ga", 0.5, 0.3333, 0.1727], ["Ga", 0.6667, 0.6667, 0.1727], ["Ga", 0.8333, 1.0, 0.1727], ["Ga", 0.6667, 0.1667, 0.1727], ["Ga", 0.8333, 0.5, 0.1727], ["Ga", 0.0, 0.8333, 0.1727], ["Ga", 1.0, 0.3333, 0.1727], ["N", 0.0, 0.5, 0.1869], ["N", 0.1667, 0.8333, 0.1869], ["N", 0.0, 0.0, 0.1869], ["N", 0.1667, 0.3333, 0.1869], ["N", 0.3333, 0.6667, 0.1869], ["N", 0.3333, 0.1667, 0.1869], ["N", 0.5, 0.5, 0.1869], ["N", 0.6667, 0.8333, 0.1869], ["N", 0.5, 0.0, 0.1869], ["N", 0.6667, 0.3333, 0.1869], ["N", 0.8333, 0.6667, 0.1869], ["N", 0.8333, 0.1667, 0.1869], ["Ga", 0.0, 0.5, 0.2303], ["Ga", 0.1667, 0.8333, 0.2303], ["Ga", 0.0, 0.0, 0.2303], ["Ga", 0.1667, 0.3333, 0.2303], ["Ga", 0.3333, 0.6667, 0.2303], ["Ga", 0.3333, 0.1667, 0.2303], ["Ga", 0.5, 0.5, 0.2303], ["Ga", 0.6667, 0.8333, 0.2303], ["Ga", 0.5, 0.0, 0.2303], ["Ga", 0.6667, 0.3333, 0.2303], ["Ga", 0.8333, 0.6667, 0.2303], ["Ga", 0.8333, 0.1667, 0.2303], ["N", 0.1667, 0.6667, 0.2445], ["N", 0.3333, 1.0, 0.2445], ["N", 0.1667, 0.1667, 0.2445], ["N", 0.3333, 0.5, 0.2445], ["N", 0.5, 0.8333, 0.2445], ["N", 0.5, 0.3333, 0.2445], ["N", 0.6667, 0.6667, 0.2445], ["N", 0.8333, 1.0, 0.2445], ["N", 0.6667, 0.1667, 0.2445], ["N", 0.8333, 0.5, 0.2445], ["N", 0.0, 0.8333, 0.2445], ["N", 1.0, 0.3333, 0.2445], ["H", 0.3333, 1.0, 0.2671], ["H", 0.1667, 0.1667, 0.2671], ["H", 0.3333, 0.5, 0.2671], ["H", 0.5, 0.8333, 0.2671], ["H", 0.6667, 0.6667, 0.2671], ["H", 0.6667, 0.1667, 0.2671], ["H", 0.8333, 0.5, 0.2671], ["H", 0.0, 0.8333, 0.2671], ["H", 1.0, 0.3333, 0.2671], ["O", 0.3827, 0.529, 0.9097], ["Be", 0.474, 0.0178, 0.9211], ["Ta", 0.0951, 0.9417, 0.6949], ["O", 0.444, 0.2137, 0.8626], ["Be", 0.9256, 0.6857, 0.7428], ["O", 0.5523, 0.1474, 0.899], ["O", 0.2749, 0.026, 0.7632], ["O", 0.4012, 0.3412, 0.8084], ["O", 0.389, 0.1604, 0.6557], ["O", 0.4441, 0.9557, 0.663], ["O", 0.2231, 0.8188, 0.806], ["O", 0.1731, 0.985, 0.8539], ["O", 0.4662, 0.4746, 0.9601], ["Be", 0.7123, 0.5145, 0.9017], ["Be", 0.7716, 0.0161, 0.9435], ["Ta", 0.843, 0.0349, 0.7411], ["Be", 0.0677, 0.5382, 0.739], ["O", 0.3024, 0.9563, 0.9129], ["Ta", 0.7912, 0.4994, 0.8352], ["Ta", 0.4426, 0.2012, 0.7368], ["O", 0.5442, 0.3955, 0.91], ["Ta", 0.84, 0.8144, 0.9356], ["O", 0.8806, 0.2039, 0.7259], ["O", 0.7174, 0.868, 0.9596], ["O", 0.2417, 0.2705, 0.8601], ["O", 0.5502, 0.9803, 0.8086], ["O", 0.4832, 0.0284, 0.7466], ["Be", 0.8063, 0.4436, 0.9467], ["O", 0.6893, 0.2975, 0.839], ["O", 0.6874, 0.5379, 0.8064], ["Be", 0.448, 0.8228, 0.9425], ["Be", 0.3299, 0.8496, 0.89], ["Be", 0.5798, 0.8689, 0.7902], ["O", 0.5055, 0.3327, 0.7033], ["O", 0.859, 0.1565, 0.6666], ["O", 0.8498, 0.2577, 0.9078], ["O", 0.0819, 0.2268, 0.9156], ["O", 0.9611, 0.6935, 0.8385], ["O", 0.1779, 0.8965, 0.6607], ["Be", 0.8544, 0.3895, 0.895], ["Be", 0.0155, 0.5378, 0.7822], ["Be", 0.8338, 0.9931, 0.6745], ["O", 0.8181, 0.4795, 0.9143], ["O", 0.8419, 0.6869, 0.9615], ["O", 0.3824, 0.5297, 0.7749], ["Be", 0.4795, 0.3051, 0.6689], ["Ta", 0.535, 0.5871, 0.8851], ["Be", 0.3402, 0.417, 0.7499], ["O", 0.0711, 0.479, 0.7094], ["O", 0.3853, 0.6783, 0.9582], ["O", 0.497, 0.9739, 0.9564], ["O", 0.7817, 0.3854, 0.7069], ["Ta", 0.1156, 0.3134, 0.8767], ["O", 0.1785, 0.7182, 0.8785], ["O", 0.9825, 0.9871, 0.6656], ["O", 0.9461, 0.1859, 0.8631], ["Ta", 0.085, 0.9933, 0.769], ["Ta", 0.169, 0.9615, 0.9379], ["O", 0.4301, 0.4214, 0.6572], ["O", 0.9365, 0.4387, 0.9608], ["Be", 0.4553, 0.8376, 0.6787], ["O", 0.9462, 0.0537, 0.775], ["O", 0.0587, 0.0401, 0.7274], ["O", 0.7699, 0.9853, 0.9105], ["O", 0.341, 0.2798, 0.7511], ["Ta", 0.0097, 0.3265, 0.9371], ["O", 0.467, 0.8688, 0.9088], ["Be", 0.6371, 0.8019, 0.6946], ["Ta", 0.153, 0.8176, 0.845], ["Ta", 0.5463, 0.1023, 0.8519], ["Be", 0.3622, 0.5268, 0.9453], ["O", 0.6166, 0.3156, 0.7529], ["O", 0.7636, 0.5848, 0.7294], ["O", 0.1809, 0.4041, 0.9615], ["O", 0.4148, 0.7933, 0.7693], ["O", 0.6817, 0.8737, 0.6615], ["O", 0.1782, 0.3856, 0.6624], ["Ta", 0.9105, 0.3398, 0.6919], ["Ta", 0.3055, 0.1839, 0.8316], ["O", 0.1397, 0.4704, 0.8514], ["Ta", 0.52, 0.5528, 0.8066], ["O", 0.9736, 0.804, 0.7688], ["O", 0.9341, 0.5406, 0.7533], ["O", 0.927, 0.4659, 0.8658], ["O", 0.6672, 0.9472, 0.7587], ["Be", 0.9982, 0.4392, 0.8383], ["O", 0.8662, 0.1562, 0.9604], ["O", 0.1525, 0.8218, 0.962], ["O", 0.824, 0.6582, 0.6648], ["O", 0.0012, 0.9732, 0.9602], ["O", 0.6675, 0.0421, 0.8675], ["O", 0.0219, 0.7781, 0.7145], ["O", 0.6411, 0.3918, 0.6582], ["O", 0.3781, 0.9272, 0.8586], ["Be", 0.6169, 0.9083, 0.891], ["O", 0.6587, 0.3833, 0.9613], ["O", 0.7942, 0.9144, 0.7079], ["O", 0.9409, 0.4716, 0.8107], ["O", 0.5803, 0.6277, 0.6917], ["O", 0.3718, 0.6803, 0.6633], ["O", 0.5182, 0.8341, 0.7086], ["O", 0.2948, 0.1278, 0.9585], ["Be", 0.1003, 0.5546, 0.8786], ["O", 0.0021, 0.8721, 0.9119], ["Ta", 0.3491, 0.508, 0.6808], ["Be", 0.5457, 0.4095, 0.9446], ["Be", 0.3155, 0.629, 0.7704], ["Ta", 0.6884, 0.5334, 0.6909], ["O", 0.3158, 0.4674, 0.7197], ["Be", 0.5049, 0.2551, 0.894], ["Ta", 0.3925, 0.9558, 0.7854], ["O", 0.4191, 0.1014, 0.8143], ["O", 0.1024, 0.4653, 0.9061], ["O", 0.1564, 0.5672, 0.7673], ["O", 0.2949, 0.0466, 0.7045], ["O", 0.4617, 0.5377, 0.8458], ["O", 0.5926, 0.7432, 0.8022], ["Be", 0.7667, 0.4377, 0.7404], ["Be", 0.5201, 0.9007, 0.7395], ["O", 0.9317, 0.4306, 0.6563], ["Be", 0.8131, 0.1196, 0.8867], ["Be", 0.3433, 0.0173, 0.6717], ["O", 0.1491, 0.0814, 0.806], ["O", 0.705, 0.6574, 0.9125], ["O", 0.5911, 0.7666, 0.8783], ["O", 0.6971, 0.5313, 0.8668]]}, "structure_after_r2scan": {"lattice_angstrom": [[9.567, 5.524, 0.0], [-9.567, 5.524, 0.0], [0.0, 0.0, 45.107]], "sites_fractional": [["Ga", 0.9943, 0.4927, 0.621], ["Ga", 0.166, 0.836, 0.6212], ["Ga", 0.0, 0.9973, 0.6235], ["Ga", 0.1673, 0.3347, 0.6221], ["Ga", 0.336, 0.6695, 0.6216], ["Ga", 0.3364, 0.1639, 0.618], ["Ga", 0.4967, 0.4931, 0.6188], ["Ga", 0.6669, 0.8346, 0.622], ["Ga", 0.496, 0.9978, 0.623], ["Ga", 0.6693, 0.3391, 0.6219], ["Ga", 0.8303, 0.6645, 0.6223], ["Ga", 0.8378, 0.1655, 0.625], ["N", 0.1649, 0.6649, 0.6099], ["N", 0.3327, 0.9951, 0.6054], ["N", 0.1662, 0.1658, 0.609], ["N", 0.333, 0.502, 0.6072], ["N", 0.5005, 0.8346, 0.6076], ["N", 0.5014, 0.3324, 0.605], ["N", 0.6634, 0.6651, 0.6082], ["N", 0.8362, 0.0003, 0.6081], ["N", 0.6683, 0.167, 0.6108], ["N", 0.8339, 0.5028, 0.6068], ["N", 0.9966, 0.831, 0.6081], ["N", 0.0005, 0.3287, 0.6073], ["Ga", 0.1664, 0.6665, 0.5651], ["Ga", 0.3338, 0.999, 0.5635], ["Ga", 0.1656, 0.1664, 0.5649], ["Ga", 0.333, 0.5003, 0.5641], ["Ga", 0.5004, 0.834, 0.5646], ["Ga", 0.5008, 0.3334, 0.5631], ["Ga", 0.6668, 0.6671, 0.5646], ["Ga", 0.8342, 0.0008, 0.5651], ["Ga", 0.6672, 0.1666, 0.5659], ["Ga", 0.833, 0.5006, 0.5642], ["Ga", 0.9992, 0.8332, 0.5648], ["Ga", 0.9996, 0.3317, 0.5646], ["N", 0.0, 0.5, 0.5503], ["N", 0.1667, 0.8333, 0.5503], ["N", 0.0, 0.0, 0.5503], ["N", 0.1667, 0.3333, 0.5503], ["N", 0.3333, 0.6667, 0.5503], ["N", 0.3333, 0.1667, 0.5503], ["N", 0.5, 0.5, 0.5503], ["N", 0.6667, 0.8333, 0.5503], ["N", 0.5, 0.0, 0.5503], ["N", 0.6667, 0.3333, 0.5503], ["N", 0.8333, 0.6667, 0.5503], ["N", 0.8333, 0.1667, 0.5503], ["Ga", 0.0, 0.5, 0.5069], ["Ga", 0.1667, 0.8333, 0.5069], ["Ga", 0.0, 0.0, 0.5069], ["Ga", 0.1667, 0.3333, 0.5069], ["Ga", 0.3333, 0.6667, 0.5069], ["Ga", 0.3333, 0.1667, 0.5069], ["Ga", 0.5, 0.5, 0.5069], ["Ga", 0.6667, 0.8333, 0.5069], ["Ga", 0.5, 0.0, 0.5069], ["Ga", 0.6667, 0.3333, 0.5069], ["Ga", 0.8333, 0.6667, 0.5069], ["Ga", 0.8333, 0.1667, 0.5069], ["N", 0.1667, 0.6667, 0.4927], ["N", 0.3333, 1.0, 0.4927], ["N", 0.1667, 0.1667, 0.4927], ["N", 0.3333, 0.5, 0.4927], ["N", 0.5, 0.8333, 0.4927], ["N", 0.5, 0.3333, 0.4927], ["N", 0.6667, 0.6667, 0.4927], ["N", 0.8333, 1.0, 0.4927], ["N", 0.6667, 0.1667, 0.4927], ["N", 0.8333, 0.5, 0.4927], ["N", 0.0, 0.8333, 0.4927], ["N", 1.0, 0.3333, 0.4927], ["Ga", 0.1667, 0.6667, 0.4493], ["Ga", 0.3333, 1.0, 0.4493], ["Ga", 0.1667, 0.1667, 0.4493], ["Ga", 0.3333, 0.5, 0.4493], ["Ga", 0.5, 0.8333, 0.4493], ["Ga", 0.5, 0.3333, 0.4493], ["Ga", 0.6667, 0.6667, 0.4493], ["Ga", 0.8333, 1.0, 0.4493], ["Ga", 0.6667, 0.1667, 0.4493], ["Ga", 0.8333, 0.5, 0.4493], ["Ga", 0.0, 0.8333, 0.4493], ["Ga", 1.0, 0.3333, 0.4493], ["N", 0.0, 0.5, 0.4351], ["N", 0.1667, 0.8333, 0.4351], ["N", 0.0, 0.0, 0.4351], ["N", 0.1667, 0.3333, 0.4351], ["N", 0.3333, 0.6667, 0.4351], ["N", 0.3333, 0.1667, 0.4351], ["N", 0.5, 0.5, 0.4351], ["N", 0.6667, 0.8333, 0.4351], ["N", 0.5, 0.0, 0.4351], ["N", 0.6667, 0.3333, 0.4351], ["N", 0.8333, 0.6667, 0.4351], ["N", 0.8333, 0.1667, 0.4351], ["Ga", 0.0, 0.5, 0.3917], ["Ga", 0.1667, 0.8333, 0.3917], ["Ga", 0.0, 0.0, 0.3917], ["Ga", 0.1667, 0.3333, 0.3917], ["Ga", 0.3333, 0.6667, 0.3917], ["Ga", 0.3333, 0.1667, 0.3917], ["Ga", 0.5, 0.5, 0.3917], ["Ga", 0.6667, 0.8333, 0.3917], ["Ga", 0.5, 0.0, 0.3917], ["Ga", 0.6667, 0.3333, 0.3917], ["Ga", 0.8333, 0.6667, 0.3917], ["Ga", 0.8333, 0.1667, 0.3917], ["N", 0.1667, 0.6667, 0.3775], ["N", 0.3333, 1.0, 0.3775], ["N", 0.1667, 0.1667, 0.3775], ["N", 0.3333, 0.5, 0.3775], ["N", 0.5, 0.8333, 0.3775], ["N", 0.5, 0.3333, 0.3775], ["N", 0.6667, 0.6667, 0.3775], ["N", 0.8333, 1.0, 0.3775], ["N", 0.6667, 0.1667, 0.3775], ["N", 0.8333, 0.5, 0.3775], ["N", 0.0, 0.8333, 0.3775], ["N", 1.0, 0.3333, 0.3775], ["H", 0.3333, 1.0, 0.3549], ["H", 0.1667, 0.1667, 0.3549], ["H", 0.3333, 0.5, 0.3549], ["H", 0.5, 0.8333, 0.3549], ["H", 0.6667, 0.6667, 0.3549], ["H", 0.6667, 0.1667, 0.3549], ["H", 0.8333, 0.5, 0.3549], ["H", 0.0, 0.8333, 0.3549], ["H", 1.0, 0.3333, 0.3549], ["Ga", 0.995, 0.4956, 0.0002], ["Ga", 0.1656, 0.8309, 0.0025], ["Ga", 0.0005, 0.0007, 0.0002], ["Ga", 0.1715, 0.3422, 0.0012], ["Ga", 0.3398, 0.6683, 0.9986], ["Ga", 0.3287, 0.1638, 0.999], ["Ga", 0.4978, 0.4987, 0.0005], ["Ga", 0.6704, 0.8358, 0.0004], ["Ga", 0.5002, 0.0003, 0.9977], ["Ga", 0.664, 0.3383, 0.0007], ["Ga", 0.8356, 0.6708, 0.0018], ["Ga", 0.8365, 0.167, 0.0013], ["N", 0.1676, 0.6621, 0.0128], ["N", 0.3352, 0.0001, 0.0139], ["N", 0.1662, 0.1706, 0.0135], ["N", 0.337, 0.505, 0.0155], ["N", 0.5036, 0.8371, 0.0138], ["N", 0.4941, 0.3295, 0.0144], ["N", 0.6653, 0.6666, 0.0141], ["N", 0.8355, 0.0009, 0.0153], ["N", 0.6673, 0.1695, 0.0124], ["N", 0.8335, 0.503, 0.0149], ["N", 0.0018, 0.8357, 0.0159], ["N", 0.0004, 0.3337, 0.0152], ["Ga", 0.1672, 0.6653, 0.057], ["Ga", 0.3346, 0.0008, 0.0572], ["Ga", 0.1667, 0.1672, 0.0571], ["Ga", 0.334, 0.5011, 0.0579], ["Ga", 0.5004, 0.834, 0.057], ["Ga", 0.4986, 0.3325, 0.0575], ["Ga", 0.6661, 0.6667, 0.0575], ["Ga", 0.8338, 0.9999, 0.0579], ["Ga", 0.6662, 0.1665, 0.0567], ["Ga", 0.8336, 0.5005, 0.0578], ["Ga", 0.0, 0.8339, 0.0583], ["Ga", 0.0002, 0.3333, 0.0579], ["N", 0.0, 0.5, 0.0718], ["N", 0.1667, 0.8333, 0.0718], ["N", 0.0, 0.0, 0.0718], ["N", 0.1667, 0.3333, 0.0718], ["N", 0.3333, 0.6667, 0.0718], ["N", 0.3333, 0.1667, 0.0718], ["N", 0.5, 0.5, 0.0718], ["N", 0.6667, 0.8333, 0.0718], ["N", 0.5, 0.0, 0.0718], ["N", 0.6667, 0.3333, 0.0718], ["N", 0.8333, 0.6667, 0.0718], ["N", 0.8333, 0.1667, 0.0718], ["Ga", 0.0, 0.5, 0.1152], ["Ga", 0.1667, 0.8333, 0.1152], ["Ga", 0.0, 0.0, 0.1152], ["Ga", 0.1667, 0.3333, 0.1152], ["Ga", 0.3333, 0.6667, 0.1152], ["Ga", 0.3333, 0.1667, 0.1152], ["Ga", 0.5, 0.5, 0.1152], ["Ga", 0.6667, 0.8333, 0.1152], ["Ga", 0.5, 0.0, 0.1152], ["Ga", 0.6667, 0.3333, 0.1152], ["Ga", 0.8333, 0.6667, 0.1152], ["Ga", 0.8333, 0.1667, 0.1152], ["N", 0.1667, 0.6667, 0.1293], ["N", 0.3333, 1.0, 0.1293], ["N", 0.1667, 0.1667, 0.1293], ["N", 0.3333, 0.5, 0.1293], ["N", 0.5, 0.8333, 0.1293], ["N", 0.5, 0.3333, 0.1293], ["N", 0.6667, 0.6667, 0.1293], ["N", 0.8333, 1.0, 0.1293], ["N", 0.6667, 0.1667, 0.1293], ["N", 0.8333, 0.5, 0.1293], ["N", 0.0, 0.8333, 0.1293], ["N", 1.0, 0.3333, 0.1293], ["Ga", 0.1667, 0.6667, 0.1727], ["Ga", 0.3333, 1.0, 0.1727], ["Ga", 0.1667, 0.1667, 0.1727], ["Ga", 0.3333, 0.5, 0.1727], ["Ga", 0.5, 0.8333, 0.1727], ["Ga", 0.5, 0.3333, 0.1727], ["Ga", 0.6667, 0.6667, 0.1727], ["Ga", 0.8333, 1.0, 0.1727], ["Ga", 0.6667, 0.1667, 0.1727], ["Ga", 0.8333, 0.5, 0.1727], ["Ga", 0.0, 0.8333, 0.1727], ["Ga", 1.0, 0.3333, 0.1727], ["N", 0.0, 0.5, 0.1869], ["N", 0.1667, 0.8333, 0.1869], ["N", 0.0, 0.0, 0.1869], ["N", 0.1667, 0.3333, 0.1869], ["N", 0.3333, 0.6667, 0.1869], ["N", 0.3333, 0.1667, 0.1869], ["N", 0.5, 0.5, 0.1869], ["N", 0.6667, 0.8333, 0.1869], ["N", 0.5, 0.0, 0.1869], ["N", 0.6667, 0.3333, 0.1869], ["N", 0.8333, 0.6667, 0.1869], ["N", 0.8333, 0.1667, 0.1869], ["Ga", 0.0, 0.5, 0.2303], ["Ga", 0.1667, 0.8333, 0.2303], ["Ga", 0.0, 0.0, 0.2303], ["Ga", 0.1667, 0.3333, 0.2303], ["Ga", 0.3333, 0.6667, 0.2303], ["Ga", 0.3333, 0.1667, 0.2303], ["Ga", 0.5, 0.5, 0.2303], ["Ga", 0.6667, 0.8333, 0.2303], ["Ga", 0.5, 0.0, 0.2303], ["Ga", 0.6667, 0.3333, 0.2303], ["Ga", 0.8333, 0.6667, 0.2303], ["Ga", 0.8333, 0.1667, 0.2303], ["N", 0.1667, 0.6667, 0.2445], ["N", 0.3333, 1.0, 0.2445], ["N", 0.1667, 0.1667, 0.2445], ["N", 0.3333, 0.5, 0.2445], ["N", 0.5, 0.8333, 0.2445], ["N", 0.5, 0.3333, 0.2445], ["N", 0.6667, 0.6667, 0.2445], ["N", 0.8333, 1.0, 0.2445], ["N", 0.6667, 0.1667, 0.2445], ["N", 0.8333, 0.5, 0.2445], ["N", 0.0, 0.8333, 0.2445], ["N", 1.0, 0.3333, 0.2445], ["H", 0.3333, 1.0, 0.2671], ["H", 0.1667, 0.1667, 0.2671], ["H", 0.3333, 0.5, 0.2671], ["H", 0.5, 0.8333, 0.2671], ["H", 0.6667, 0.6667, 0.2671], ["H", 0.6667, 0.1667, 0.2671], ["H", 0.8333, 0.5, 0.2671], ["H", 0.0, 0.8333, 0.2671], ["H", 1.0, 0.3333, 0.2671], ["O", 0.3861, 0.5299, 0.9095], ["Be", 0.4774, 0.0185, 0.9217], ["Ta", 0.0937, 0.931, 0.6947], ["O", 0.4476, 0.2131, 0.8633], ["Be", 0.9262, 0.6683, 0.7408], ["O", 0.5571, 0.1492, 0.9001], ["O", 0.2777, 0.0187, 0.7638], ["O", 0.403, 0.3368, 0.809], ["O", 0.3767, 0.1572, 0.6566], ["O", 0.4452, 0.9579, 0.6629], ["O", 0.228, 0.8178, 0.807], ["O", 0.1785, 0.9835, 0.8563], ["O", 0.47, 0.4775, 0.9601], ["Be", 0.7153, 0.5155, 0.9014], ["Be", 0.7726, 0.0171, 0.9439], ["Ta", 0.8546, 0.026, 0.7416], ["Be", 0.072, 0.5299, 0.7384], ["O", 0.3067, 0.9552, 0.9136], ["Ta", 0.7986, 0.5012, 0.8352], ["Ta", 0.4417, 0.1936, 0.7379], ["O", 0.5471, 0.3974, 0.91], ["Ta", 0.8409, 0.8203, 0.9346], ["O", 0.9201, 0.2002, 0.7262], ["O", 0.7156, 0.8696, 0.9598], ["O", 0.2414, 0.265, 0.8601], ["O", 0.5566, 0.9749, 0.8088], ["O", 0.4877, 0.0272, 0.7473], ["Be", 0.8068, 0.4409, 0.9465], ["O", 0.6947, 0.2961, 0.8399], ["O", 0.6916, 0.5334, 0.8063], ["Be", 0.4532, 0.8248, 0.943], ["Be", 0.335, 0.8498, 0.8904], ["Be", 0.5862, 0.8656, 0.7895], ["O", 0.5024, 0.3248, 0.7042], ["O", 0.8651, 0.1484, 0.666], ["O", 0.8548, 0.2572, 0.9074], ["O", 0.0857, 0.227, 0.9162], ["O", 0.9653, 0.694, 0.8391], ["O", 0.1781, 0.8891, 0.6605], ["Be", 0.8578, 0.3886, 0.8947], ["Be", 0.0179, 0.5327, 0.7814], ["Be", 0.8355, 0.9861, 0.6744], ["O", 0.8184, 0.4761, 0.9141], ["O", 0.8387, 0.6925, 0.9613], ["O", 0.3828, 0.5239, 0.7755], ["Be", 0.4828, 0.2941, 0.6702], ["Ta", 0.5386, 0.5876, 0.8847], ["Be", 0.3384, 0.4083, 0.751], ["O", 0.0839, 0.4785, 0.7085], ["O", 0.3883, 0.6795, 0.9583], ["O", 0.4998, 0.9748, 0.9569], ["O", 0.7836, 0.3377, 0.7106], ["Ta", 0.118, 0.3101, 0.8769], ["O", 0.1846, 0.7168, 0.8791], ["O", 0.9832, 0.98, 0.6655], ["O", 0.9502, 0.1807, 0.8633], ["Ta", 0.0835, 0.9727, 0.7702], ["Ta", 0.1719, 0.9645, 0.9374], ["O", 0.4606, 0.4436, 0.6599], ["O", 0.937, 0.4385, 0.9609], ["Be", 0.4524, 0.8385, 0.679], ["O", 0.9425, 0.0264, 0.777], ["O", 0.0537, 0.02, 0.7289], ["O", 0.7764, 0.9829, 0.9111], ["O", 0.3367, 0.2699, 0.7518], ["Ta", 0.014, 0.3283, 0.9373], ["O", 0.4727, 0.87, 0.9093], ["Be", 0.6361, 0.8059, 0.6953], ["Ta", 0.1584, 0.8177, 0.846], ["Ta", 0.5523, 0.105, 0.8528], ["Be", 0.3696, 0.5314, 0.9449], ["O", 0.6143, 0.3116, 0.7538], ["O", 0.7627, 0.5617, 0.7249], ["O", 0.1816, 0.4038, 0.9621], ["O", 0.4207, 0.7905, 0.7694], ["O", 0.6821, 0.8696, 0.6615], ["O", 0.1923, 0.3773, 0.6625], ["Ta", 0.9235, 0.3276, 0.6924], ["Ta", 0.3085, 0.1789, 0.8319], ["O", 0.1438, 0.4689, 0.8519], ["Ta", 0.5244, 0.5491, 0.8064], ["O", 0.9748, 0.7826, 0.768], ["O", 0.9346, 0.5281, 0.7519], ["O", 0.9325, 0.4671, 0.866], ["O", 0.6745, 0.9481, 0.7581], ["Be", 0.0042, 0.4412, 0.8384], ["O", 0.8653, 0.1577, 0.9605], ["O", 0.1502, 0.8244, 0.962], ["O", 0.8044, 0.6543, 0.6632], ["O", 0.0018, 0.977, 0.9597], ["O", 0.6723, 0.0419, 0.8686], ["O", 0.0182, 0.7637, 0.7127], ["O", 0.6436, 0.3757, 0.6605], ["O", 0.3835, 0.9281, 0.8592], ["Be", 0.6201, 0.9078, 0.8911], ["O", 0.6601, 0.3832, 0.9612], ["O", 0.7942, 0.9088, 0.7077], ["O", 0.9471, 0.4725, 0.8106], ["O", 0.5724, 0.6349, 0.6957], ["O", 0.3675, 0.6792, 0.6641], ["O", 0.5191, 0.8399, 0.7085], ["O", 0.2961, 0.1296, 0.9585], ["Be", 0.1063, 0.5537, 0.8789], ["O", 0.0049, 0.8751, 0.9118], ["Ta", 0.3522, 0.5107, 0.6828], ["Be", 0.5486, 0.4114, 0.9446], ["Be", 0.3198, 0.6264, 0.7705], ["Ta", 0.6681, 0.5305, 0.689], ["O", 0.3148, 0.4598, 0.7209], ["Be", 0.5092, 0.2565, 0.8945], ["Ta", 0.3988, 0.9521, 0.7865], ["O", 0.4269, 0.0997, 0.815], ["O", 0.1052, 0.4662, 0.9068], ["O", 0.1604, 0.5645, 0.7669], ["O", 0.2918, 0.0356, 0.705], ["O", 0.4661, 0.537, 0.8455], ["O", 0.5987, 0.7387, 0.8014], ["Be", 0.7641, 0.4169, 0.7385], ["Be", 0.5278, 0.9048, 0.7398], ["O", 0.9335, 0.4254, 0.6577], ["Be", 0.8187, 0.119, 0.8867], ["Be", 0.3397, 0.0131, 0.6717], ["O", 0.1533, 0.0658, 0.807], ["O", 0.71, 0.6595, 0.9116], ["O", 0.5933, 0.7669, 0.8781], ["O", 0.7005, 0.5299, 0.8665]]}, "definitions": "The barrier for holes is the channel's valence edge less the insulator's, and that for electrons is the insulator's conduction edge less the channel's. By our own rule, the glass's valence edge passes over one filled level for every 20 anions, which in oxides usually puts it 0.2 to 0.7 eV under the highest, and with nitrogen can put it further. Its conduction edge passes over up to as many empty levels that are spread over fewer than ten atoms.", "run_times": ["r²SCAN and HSE06 on the channel's crystal (4 atoms): 11 s on 16 vCPUs (Intel Xeon).", "melt, quench and vibrations of the glass with PET-MAD, 6 runs (117 atoms): 2,863 to 4,003 s each on 4 vCPUs (AMD EPYC).", "r²SCAN relaxation of the glass in the DFT code, 6 runs (117 atoms): 340 to 501 s each on 16 vCPUs (AMD EPYC, Intel Xeon).", "levels of the glass in the DFT code, once with HSE06 and twice with dielectric-dependent PBE0, 6 runs (117 atoms): 192 to 860 s each on 16 vCPUs (AMD EPYC, Intel Xeon).", "melt and quench of the insulator on the channel with PET-MAD, 10 runs (294 atoms): 1,228 to 2,573 s each on 16 vCPUs (AMD EPYC).", "r²SCAN relaxation of the stack in the DFT code, 10 runs (384 atoms): 313 to 788 s each on 16 vCPUs (AMD EPYC, Intel Xeon)."]}